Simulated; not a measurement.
{"formula": "Cs4Ta2S11", "space_group": "Pca2_1", "property": "Bader charges", "method": {"name": "r²SCAN+rVV10, with Bader's analysis of the density", "program": "our DFT code", "known_error": "In our tests on over 100 crystals, our DFT code's and VASP's mean charges of an element differed by 0.01 e in the median, and by about 0.3 e at most, in perchlorates, where our DFT code's match a calculation with all the electrons."}, "notes": ["Sites are numbered by element in the order of the structure's list, and are given only where an element's atoms differ by 0.05 e or more.", "A Bader charge is not an oxidation state: in a salt it's usually smaller, and in an alloy it also counts how the atoms share the space.", "Our own script averages the atoms' charges, and gives any maximum of the density on a bond between two like atoms of a non-metal or metalloid to those atoms.", "The values leave out spin–orbit coupling.", "The remaining notes are on the crystal's structure and ground state.", "The gap in r²SCAN+rVV10 is typically 20 to 30% too narrow, by our tests."], "structure": {"cell": {"a": 13.848, "b": 8.001, "c": 18.224}, "sites": [["Cs", "4a", 0.0435, 0.1934, 0], ["Cs", "4a", 0.0717, 0.1791, 0.3016], ["Cs", "4a", 0.2065, 0.8137, 0.1508], ["Cs", "4a", 0.2339, 0.6604, 0.9004], ["Ta", "4a", 0.0787, 0.2656, 0.745], ["Ta", "4a", 0.1273, 0.2254, 0.5586], ["S", "4a", 0.03, 0.4645, 0.6461], ["S", "4a", 0.0337, 0.7391, 0.0055], ["S", "4a", 0.0419, 0.0491, 0.6509], ["S", "4a", 0.0591, 0.7419, 0.3091], ["S", "4a", 0.0705, 0.4154, 0.4593], ["S", "4a", 0.112, 0.5642, 0.7313], ["S", "4a", 0.1734, 0.0371, 0.8008], ["S", "4a", 0.1916, 0.0185, 0.4913], ["S", "4a", 0.193, 0.2692, 0.8488], ["S", "4a", 0.2386, 0.4208, 0.0737], ["S", "4a", 0.2498, 0.2487, 0.6585]], "relaxed_in": "r²SCAN+rVV10", "starting_structure": "a measured one from the Crystallography Open Database"}, "values": {"mean_charges_e": {"Cs": 0.83, "Ta": 2.12, "S": -0.69}, "charges_of_unlike_sites_e": {"S1": -0.52, "S2": -0.57, "S3": -1.08, "S4": -1.01, "S5": -0.56, "S6": -0.59, "S7": -0.56, "S8": -1.0, "S9": -0.57, "S10": -0.55, "S11": -0.56}, "mean_basin_volumes_Å3": {"Cs": 37.5, "Ta": 12.0, "S": 29.8}}, "ground_state": {"method": "r²SCAN+rVV10", "program": "our DFT code", "energy_above_hull_meV_per_atom": 2, "magnetic_order": "none"}, "run_times": {"this_property": ["Our DFT code, r²SCAN+rVV10 single point with Bader charges (68 atoms, 24 k-points): 1.8 min on 16 vCPUs (AMD EPYC)."]}}